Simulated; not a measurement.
{"formula": "Ba2LaPaO6", "space_group": "P2_1/c", "property": "band gap", "method": {"name": "HSE06, without phonons or spin–orbit coupling, but for the values that name the coupling", "program": "dft", "known_error": "In our three tests on gaps that end in an empty f level, HSE06 without spin–orbit coupling lay 0 to 1.1 eV above the measured optical gap."}, "notes": ["The change that spin–orbit coupling makes to the gap is from HSE06 made self-consistent with it.", "Coordinates of k are in the reciprocal axes of the conventional cell.", "The remaining notes are on the crystal's structure and ground state.", "Few compounds of Pa have been made, so a missing competing phase is likelier than usual."], "values": {"band_gap_eV": 5.3, "gap_type": "indirect", "valence_top_at": "Γ", "conduction_bottom_at": "zone-boundary point k = (0.5, 0, 0)", "least_direct_gap_eV": 5.46, "least_direct_gap_at": "Γ", "band_gap_with_spin_orbit_eV": 4.92, "least_direct_gap_with_spin_orbit_eV": 5.07}, "structure": {"cell": {"a": 6.307, "b": 6.345, "c": 10.91, "beta": 125.12}, "sites": [["Ba", "4e", 0.2589, 0.031, 0.7498], ["La", "2a", 0, 0, 0], ["Pa", "2d", 0.5, 0, 0.5], ["O", "4e", 0.1737, 0.0279, 0.2636], ["O", "4e", 0.2727, 0.7007, 0.0463], ["O", "4e", 0.3515, 0.225, 0.051]], "relaxed_in": "r²SCAN", "starting_structure": "a calculated one from the Alexandria database"}, "ground_state": {"method": "r²SCAN", "program": "dft", "energy_above_hull_meV_per_atom": 0, "band_gap_eV": 3.76, "band_gap_with_spin_orbit_eV": 3.39, "magnetic_order": "none"}, "run_times": {"this_property": ["HSE06 single point with band energies, 2 runs (20 atoms): 58 s (12 k-points, bands at 1 k-point) and 2.6 min (18 k-points, bands at 7 k-points) on 16 vCPUs (AMD EPYC).", "HSE06+SOC single point with band energies (20 atoms, 12 k-points, bands at 1 k-point): 4.0 min on 32 vCPUs (AMD EPYC).", "Together these used 3.1 vCPU-hours."]}}